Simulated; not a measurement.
{"formula": "KBaB5O9", "space_group": "P2_1/c", "property": "an insulator's quasiparticle gap, as photoemission measures it", "method": {"name": "a repeat of G₀W₀, starting from the crystal as relaxed in r²SCAN", "program": "VASP 6.6.1", "settings": {"start": "r²SCAN"}, "as_run": ["VASP couldn't repeat G₀W₀ from r²SCAN. Its runs for the basis gave no result. GW on this cell needed more memory than we give it."], "the_first_calculation_in_general": "One step of many-body perturbation theory corrects a starting functional's band edges for screened exchange and correlation. Excitons, phonons and spin–orbit coupling, which usually lower absorption edges, are left out. Started from r²SCAN it averaged 0.1 eV above 24 simple solids' measured gaps, and started from HSE06 0.3, scattering by 0.2. From r²SCAN, shallow filled d levels left gaps too narrow, by 1.4 eV in CuCl and 0.5 in ZnO, probably partly because our basis is incomplete. Our DFT code calculates the quasiparticle levels. Our own scripts extrapolate them in plane waves and k-points, interpolate the corrections onto the crystal's denser bands, and for heavy atoms may estimate spin–orbit coupling from its effect in r²SCAN."}, "values": {}, "structure": {"cell": {"a": 6.69, "b": 14.509, "c": 8.482, "beta": 104.49}, "sites": [["K", "4e", 0.0335, 0.0856, 0.3411], ["Ba", "4e", 0.4079, 0.7273, 0.4442], ["B", "4e", 0.0457, 0.1537, 0.8599], ["B", "4e", 0.0847, 0.2443, 0.6185], ["B", "4e", 0.2968, 0.5617, 0.729], ["B", "4e", 0.3313, 0.1155, 0.7288], ["B", "4e", 0.42, 0.548, 0.1739], ["O", "4e", 0.0078, 0.1848, 0.0156], ["O", "4e", 0.0147, 0.7305, 0.7604], ["O", "4e", 0.0912, 0.5744, 0.6964], ["O", "4e", 0.2456, 0.1891, 0.6038], ["O", "4e", 0.2595, 0.1299, 0.8733], ["O", "4e", 0.2828, 0.0256, 0.6529], ["O", "4e", 0.361, 0.6356, 0.1486], ["O", "4e", 0.3691, 0.0264, 0.2698], ["O", "4e", 0.4372, 0.6313, 0.7273]], "relaxed_in": "r²SCAN", "starting_structure": "a measured one from the Crystallography Open Database"}, "notes_on_the_results": {"notes": ["VASP couldn't repeat G₀W₀ from r²SCAN. Its runs for the basis gave no result. GW on this cell needed more memory than we give it.", "On its main run's k-points VASP gives 7.53 eV and our DFT code 7.55. VASP's figure is set aside, since the two codes' PAW files differ in so small a basis."]}, "run_times": {"this_calculation": ["VASP, G₀W₀@r²SCAN quasiparticle energies with their ground state (64 atoms, 2 k-points, 1,980 bands, 100 eV screening cutoff): 48 min on 60 vCPUs (Intel Xeon).", "VASP, G₀W₀@r²SCAN quasiparticle energies with their ground state, out of memory (64 atoms, 2 k-points, 165 eV screening cutoff): 87 s on 60 vCPUs (AMD EPYC).", "Together these used 49 vCPU-hours."]}}